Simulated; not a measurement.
{"formula": "Cs3La2DySe6", "space_group": "C2/m", "property": "effective masses", "method": {"name": "r²SCAN+rVV10 without spin–orbit coupling or phonons, as the bare bands' conductivity masses, averaged over each edge's carriers at 300 K", "program": "Our DFT code and BoltzTraP2 26.3.1", "known_error": "We have no test with 4f electrons in the core, and in our tests against HSE06 with spin–orbit coupling, r²SCAN's mean masses were 8% off for the electrons of 12 semiconductors and 13% off for the holes of nine, which were mostly too light."}, "notes": ["A carrier's mass is the harmonic mean over directions.", "The distance to the next band is the least at one k-point, among the states within 0.1 eV of the edge.", "Real 4f levels, which are left out, can lie within the gap, and then take the place of a band edge.", "Coordinates of k are in the reciprocal axes of the conventional cell.", "The remaining notes are on the crystal's structure and ground state.", "Dy is calculated as trivalent, with its 4f electrons held in the core, so their moment and levels are left out. Its PAW file is pslibrary's, regenerated with an added f projector that was set by agreement with VASP.", "The gap in r²SCAN+rVV10 is usually too narrow, but the 4f levels that are left out, above all Pr's and Tb's, can really lie inside a wide gap, and make the real one narrower still."], "structure": {"cell": {"a": 7.57, "b": 13.111, "c": 8.693, "beta": 106.88}, "sites": [["Cs", "2a", 0, 0, 0], ["Cs", "4g", 0, 0.3307, 0], ["La", "4h", 0, 0.1664, 0.5], ["Dy", "2d", 0, 0.5, 0.5], ["Se", "4i", 0.2432, 0, 0.6917], ["Se", "8j", 0.2239, 0.3396, 0.6904]], "relaxed_in": "r²SCAN+rVV10", "starting_structure": "a calculated one from the Alexandria database"}, "values": {"electron_mass_mₑ": 0.54, "electron_masses_by_direction_mₑ": {"along b": 0.51, "at 6° from a": 0.52, "at 6° from the normal to the ab plane": 0.6}, "electron_density_of_states_mass_mₑ": 1.3, "effective_density_of_conduction_states_at_300_K_per_cm3": 3.6e+19, "conduction_bottom_at": "zone-boundary point k = (0, 1, 0)", "distance_to_the_next_conduction_band_eV": 0.31, "hole_mass_mₑ": 1.0, "hole_masses_by_direction_mₑ": {"along a": 0.75, "along b": 0.76, "normal to the ab plane": 3.8}, "hole_density_of_states_mass_mₑ": 1.9, "effective_density_of_valence_states_at_300_K_per_cm3": 6.7e+19, "valence_top_at": "Γ", "distance_to_the_next_valence_band_eV": 0.0}, "ground_state": {"method": "r²SCAN+rVV10", "program": "our DFT code", "energy_above_hull_meV_per_atom": 7, "magnetic_order_without_4f_moments": "none"}, "notes_on_the_results": {"notes": ["Two bands meet at the valence top, to within 5 meV."]}, "run_times": {"this_property": ["Our DFT code, r²SCAN+rVV10 single point with band energies, 6 runs (12 atoms, 3×3×3 k-mesh): from 18 s (bands at 52 k-points) to 54 s (bands at 320 k-points) on 16 vCPUs (Intel Xeon), summing to 3.0 min.", "BoltzTraP2, band interpolation and Boltzmann transport (12 atoms, 8 bands, 663 irreducible k-points): 31 s on 4 vCPUs (AMD EPYC).", "Together these used 50 vCPU-minutes."]}}